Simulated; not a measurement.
{"formula": "La6As5S", "space_group": "C2/m", "property": "orbital make-up of the electronic states", "method": {"name": "r²SCAN+rVV10, with Löwdin's projections of the states", "program": "our DFT code", "known_error": "In our tests on 61 crystals, our DFT code and VASP agreed within 0.05 eV on a centre and 1 point on a share nine times in ten, but another choice of orbitals often changes a share by 10 to 60% of itself, and typically moves a centre by 0.1 eV, or by 0.3 for an early metal's d and 0.7 for a metal's p."}, "notes": ["Our DFT code projects the states on free atoms' orbitals, made orthogonal by Löwdin's method, and our own script averages over energy, so counts and shares are approximate.", "A shell's centre is the mean energy of the middle 80% of its filled states, over all its element's atoms, and its marks are the means around their 10% and 90% points. Its count includes its share of the bonds, so a formally empty shell has one too.", "Energies are from the Fermi level, and states are counted down to −12 eV, or −17 for La 5d, As 4s, As 4p and S 3p. A shell may have gaps between its marks, so its centre is a mean and needn't be a level. Weight in a distant band can pull a mark far out, and the centre too.", "Densities of states are of both spins, and are converged to about 5%, except beside narrow peaks and in dips. Those at the Fermi level are averaged over about 0.1 eV, so beside a steep edge they take in its tail.", "The rest of the states lies in shells that aren't named, such as most elements' outer s, or in no orbital, as between the atoms. Most metals' empty p shells aren't projected on, so their neighbours' counts and shares take in part of that weight.", "The d shell of La is wide enough to take in part of the neighbours' states, so its weight in the filled states and at the Fermi level can be too high.", "The f shell of La is empty in the free atom, so its count is mixed in from other states, and its weight in the filled states and at the Fermi level depends much on the projection."], "structure": {"cell": {"a": 7.501, "b": 12.998, "c": 7.501, "beta": 109.46}, "sites": [["La", "4i", 0.2504, 0, 0.7504], ["La", "8j", 0.2499, 0.3335, 0.7501], ["As", "2a", 0, 0, 0], ["As", "4g", 0, 0.3332, 0], ["As", "4h", 0, 0.1668, 0.5], ["S", "2d", 0, 0.5, 0.5]], "relaxed_in": "r²SCAN+rVV10", "starting_structure": "a calculated one from the Alexandria database"}, "values": {"filled_shells": {"La 5d": {"electrons_per_atom": 1.9, "centre_eV": null, "lower_mark_eV": null, "upper_mark_eV": -1.2}, "La 4f": {"electrons_per_atom": 0.2, "centre_eV": -2.0, "lower_mark_eV": -5.0, "upper_mark_eV": -1.0}, "As 4s": {"electrons_per_atom": 1.5, "centre_eV": -10.22, "lower_mark_eV": -10.5, "upper_mark_eV": -9.9}, "As 4p": {"electrons_per_atom": 3.8, "centre_eV": -2.26, "lower_mark_eV": -3.2, "upper_mark_eV": -1.5}, "S 3p": {"electrons_per_atom": 4.6, "centre_eV": -4.09, "lower_mark_eV": -4.3, "upper_mark_eV": -2.9}}, "states_at_the_fermi_level_per_eV_per_atom": 0.21, "mean_states_per_eV_per_atom_in_ranges_from_the_fermi_level": {"−1.5 to 0 eV": 0.19, "−0.3 to 0 eV": 0.17, "0 to 0.3 eV": 0.26, "0 to 1.5 eV": 0.53}, "shares_at_the_fermi_level_percent": {"La 5d": 75, "As 4p": 11, "La 4f": 9, "S 3p": 1, "the rest": 3}, "states_at_the_fermi_level_per_eV_per_atom_of_its_element": {"La 5d": 0.31, "La 4f": 0.038, "As 4s": 0.001, "As 4p": 0.055, "S 3p": 0.028}}, "ground_state": {"method": "r²SCAN+rVV10", "program": "our DFT code", "energy_above_hull_meV_per_atom": 0, "magnetic_order": "none"}, "notes_on_the_results": {"notes": ["Part of La 5d lies far down, among the s bands, which pull its lower mark down to −8.5 eV, and can pull its centre too, which comes out at −2.88 eV, so neither is given as a value.", "Within 1.5 eV of the Fermi level the density of states, per eV and atom and averaged over about 0.1 eV, is highest (1.00) at the upper end of that range. Within 1.5 eV of the Fermi level it is lowest (0.003) at −0.85 eV."]}, "run_times": {"this_property": ["Our DFT code, r²SCAN+rVV10 single point with density of states (12 atoms, 180 k-points, 1,210-point k-mesh for the density of states): 85 s on 16 vCPUs (AMD EPYC)."]}}